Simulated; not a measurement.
{"formula": "Ti4Nb4Mo", "space_group": "I4/mmm", "property": "optical response and colour of a metal", "method": {"name": "r²SCAN", "program": "dft", "known_error": "In our tests on 21 metals, its reflectance near 633 nm missed the measured one by 4 percentage points in the median, but by 19 to 28 in copper, TiN and AuAl₂, and in an earlier test by 38 in VN."}, "notes": ["The spectrum is that of independent particles, without local fields or spin–orbit coupling. The free electrons' damping isn't calculated, but taken as 0.1 eV. The transitions between bands are smeared by 0.1 eV, and their lifetimes, which would smooth peaks and dips, are left out.", "A reflectance is a flat surface's at normal incidence, and the colour is that of its mirror reflection in daylight. They and ε are means over polarisations. The film is free-standing and has that mean ε, and the sunlight is AM1.5G. The sphere is far smaller than the wavelength, and a value for a range is a mean over photon energy.", "The lowest plasmon is taken as the first energy at which ε₁ rises through zero with an ε₂ under 2, or under 5 if that zero is sharp. The strongest peak of energy loss can lie far higher. Over 8 eV ε₁ often grazes zero, so the plasmon can be many eV wide, and another zero could have counted. Its energy hasn't been tested against measurement."], "structure": {"cell": {"a": 9.758, "c": 3.268}, "sites": [["Ti", "8h", 0.344, 0.344, 0], ["Nb", "8i", 0.3358, 0, 0], ["Mo", "2a", 0, 0, 0]], "relaxed_in": "r²SCAN", "starting_structure": "a calculated one from the Alexandria database"}, "values": {"unscreened_plasma_energy_of_free_electrons_eV": 4.02, "least_unscreened_plasma_energy_over_polarisations_eV": 2.96, "polarisation_of_plasmon_and_onset": "along c", "lowest_plasmon_eV": 10.99, "interband_onset_eV": null, "reflectance_percent": {"450 nm": 54, "550 nm": 55, "633 nm": 59, "650 nm": 60}, "permittivity_at_633_nm": {"ε1": -5.1, "ε2": 19}, "interband_ε2": {"0.5 eV": 199, "0.75 eV": 90, "1 eV": 47, "1.25 eV": 35, "1.5 eV": 29, "2 eV": 19, "3 eV": 16, "5 eV": 13}, "plasmonic_quality_−ε1/ε2_at_633_nm": 0.26, "colour_CIELAB": {"L*": 80, "a*": 1, "b*": 2, "C*": 2}, "sunlight_absorbed_by_an_opaque_piece_percent": 33, "daylight_through_a_10_nm_film_percent": 22, "width_of_hyperbolic_range_eV": 0.0, "absorption_of_a_small_sphere_in_water_um2_per_um3": {"400 to 700 nm": 14, "700 to 1350 nm": 3.7}, "mean_interband_ε2_from_800_to_2500_nm": 67}, "ground_state": {"method": "r²SCAN", "program": "dft", "energy_above_hull_meV_per_atom": 54, "magnetic_order": "none"}, "notes_on_the_results": {"notes": ["The free electrons' plasma energy is 4.02 eV (3.0 across c and 5.6 along c). The plasmon is given for light polarised along c, where the crystal conducts best. That polarisation's ε₁ first rises through zero at 2.35 eV, but with an ε₂ of 19 that is too damped to count as a plasmon. The lowest zero that is sharp, or has little loss, is the plasmon at 10.99 eV.", "Up to 8 eV, the mean ε₂ of the transitions between bands has a local peak of 20 at 4.3 eV. For light polarised along c, the ε₂ of the transitions between bands is already over 1 at 0.3 eV, the lowest energy that is looked at, so no onset is given. A clear window, in which it stays under 1 just above the plasmon, is looked for only where the plasmon lies under 5 eV.", "The absorption of a small sphere of it in water has no strong, clear peak between 0.5 and 5 eV, but rises to 34 μm² per μm³ by 5 eV. The sphere's plasmon needs ε₁ near −3.5 and a small ε₂.", "From 3.75 eV to 3.97 eV, ε₁ is negative for one polarisation and positive for another, and that is the widest of several such stretches. But to count as hyperbolic it has to be larger in size than ε₂ in both, and no such range is 0.05 eV wide. Within that stretch it comes nearest at 3.87 eV, where ε is 1.2 + 19i across c and −1.3 + 21i along c."]}, "run_times": {"this_property": ["r²SCAN single point with independent-particle optics (9 atoms, 375 k-points, 151 bands, k·p interpolation between the k-points): 74 s on 4 vCPUs (AMD EPYC)."]}}